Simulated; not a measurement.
{"formula": "Na4BaSi2Se6", "space_group": "C2", "property": "refractive index and optical absorption", "method": {"name": "r²SCAN+rVV10 by independent particles, moved to HSE06's gap, without excitons, local fields, phonons or spin–orbit coupling", "program": "dft", "known_error": "In our tests on 54 crystals with direct gaps over 1.2 eV, it missed the refractive index measured below the gap by 3% on average, while Abbe numbers were about a quarter too high, and absorption near the edge was often only half the measured."}, "notes": ["The onsets share the error of HSE06's gap. In our tests on 150 semiconductors to which it gave 1 to 4 eV, HSE06 missed the measured gap by 0.3 eV on average, and was up to about 1 eV too narrow in ionic ones.", "Coordinates of k are in the reciprocal axes of the conventional cell.", "The remaining notes are on the crystal's structure and ground state.", "The gap in r²SCAN+rVV10 is typically 20 to 30% too narrow, by our tests."], "structure": {"cell": {"a": 7.19, "b": 12.398, "c": 7.962, "beta": 107.83}, "sites": [["Na", "2a", 0, 0, 0], ["Na", "2a", 0, 0.3192, 0], ["Na", "2a", 0, 0.6563, 0], ["Na", "2b", 0, 0.4909, 0.5], ["Ba", "2b", 0, 0.1584, 0.5], ["Si", "4c", 0.0506, 0.8259, 0.6555], ["Se", "4c", 0.2176, 0.836, 0.2498], ["Se", "4c", 0.2196, 0.6691, 0.752], ["Se", "4c", 0.2502, 0.9712, 0.7544]], "relaxed_in": "r²SCAN+rVV10", "starting_structure": "a calculated one from the Open Quantum Materials Database"}, "values": {"refractive_index_at_long_wavelengths": 2.19, "electronic_permittivity": 4.8, "refractive_index_at_589_nm": 2.3, "refractive_index_at_589_nm_by_polarisation": {"perpendicular to the ab plane": 2.21, "along a": 2.33, "along b": 2.34}, "birefringence_at_long_wavelengths": 0.111, "birefringence_at_589_nm": 0.124, "abbe_number": 15, "onset_of_direct_absorption_at_1_per_μm_eV": 3.88, "onset_above_band_gap_eV": 0.33, "onset_of_direct_absorption_at_10_per_μm_eV": 4.09, "direct_absorption_at_589_nm_per_μm": 0, "efficiency_of_an_ideal_solar_cell_0.5_μm_thick_by_direct_absorption_percent": 0.3}, "ground_state": {"method": "r²SCAN+rVV10", "program": "dft", "energy_above_hull_meV_per_atom": 0, "magnetic_order": "none"}, "notes_on_the_results": {"notes": ["Every transition is moved up by 0.51 eV, which makes the least direct gap 3.61 eV, as in HSE06. The band gap in HSE06 is 3.55 eV, and without phonons nothing is absorbed between the two.", "The transition across r²SCAN+rVV10's least direct gap, at a point near k = (0.68, 0, −0.48), is weak: its Kane energy 2|p|²/m is 0.05 eV, as a mean over polarisations. The first transition at that point whose mean Kane energy is 1 eV or more lies 1.01 eV higher.", "The polarisations' onsets lie close together: their spread, from where one reaches 1 per μm to where all do, is 0.07 eV.", "Up to 11 eV, the mean ε₂, smoothed by 0.1 eV, has peaks of 7.2 at 5.0 eV and 9.2 at 7.4 eV."]}, "run_times": {"this_property": ["HSE06 single point with band energies (13 atoms, 3×3×3 k-mesh, bands at 7 k-points): 20 s on 16 vCPUs (AMD EPYC).", "r²SCAN+rVV10 single point with independent-particle optics (13 atoms, 60 k-points, 30-point k-mesh for the optics, 142 bands, k·p interpolation between the k-points): 1.8 min on 4 vCPUs (Intel Xeon).", "r²SCAN+rVV10 single point with independent-particle optics (13 atoms, 60 k-points, 1 k-point for the optics, 32 empty bands): 75 s on 4 vCPUs (Intel Xeon).", "Together these used 17 vCPU-minutes."]}}